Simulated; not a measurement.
{"formula": "W2SeS3", "space_group": "Pm", "property": "second-order optical susceptibility", "method": {"name": "r²SCAN perturbation theory to third order, for the electrons at low frequency with the ions held, on the structure from r²SCAN+rVV10", "program": "The DFT code, with our own scripts for the figures over directions", "known_error": "In our tests on CdTe, ZnGeP₂, GaAs and ZnO, whose gaps in r²SCAN are under 1.5 eV, the largest entries were 1.2, 1.2, 1.35 and 3.2 times those measured with infrared light (ZnO's by Zu et al., arXiv:2304.14532), and a smaller entry was far rougher."}, "notes": ["The response has local fields but no excitons, and keeps r²SCAN's own gap, which is about 1.3 eV on its k-mesh, though a mesh can miss the band edges.", "d is half of χ⁽²⁾, in Voigt's notation with x along a, y along b and z normal to both. Symmetry, and Kleinman's at low frequency, gives the entries that aren't listed, and all change sign in the inverted crystal.", "A powder's d is Kurtz and Perry's root mean square over orientations, which ignores phase matching. The largest d is a size, without its sign.", "The values leave out spin–orbit coupling.", "The remaining notes are on the crystal's structure and ground state.", "The gap in r²SCAN+rVV10 is typically 20 to 30% too narrow, by our tests.", "With spin–orbit coupling a gap in r²SCAN+rVV10 is usually too narrow, so it needn't be nearer the real one than the gap without."], "caution": "The crystal's structure or ground state is in some doubt; see the notes after the results.", "structure": {"cell": {"a": 5.544, "b": 3.204, "c": 7.343, "beta": 120.31}, "sites": [["W", "1a", 0, 0, 0], ["W", "1b", 0.4943, 0.5, 0.9994], ["Se", "1a", 0.8442, 0, 0.2696], ["S", "1a", 0.5032, 0, 0.758], ["S", "1b", -0.0016, 0.5, 0.7539], ["S", "1b", 0.3274, 0.5, 0.2443]], "relaxed_in": "r²SCAN+rVV10", "starting_structure": "a calculated one from the Open Quantum Materials Database"}, "values": {"powder_d_pm_per_V": 15.0, "largest_d_with_pump_and_harmonic_polarised_alike_pm_per_V": 22.2, "light_polarised_for_that_d": "at θ = 86° from z and φ = 60° from x", "d_pm_per_V": {"d12": -21.9, "d11": 20.6, "d33": 5.25, "d32": -1.56, "d31": -1.06, "d13": -0.11}, "refractive_indices_for_light_polarised": {"at θ = 0° from z and φ = 0° from x": 2.388, "along a": 3.688, "along b": 3.691}, "miller_ratio_pm_per_V": 0.015}, "ground_state": {"method": "r²SCAN+rVV10", "program": "dft", "energy_above_hull_meV_per_atom": 3, "magnetic_order": "none"}, "notes_on_the_results": {"notes": ["Miller's ratio is the powder's d over the cube of the mean linear susceptibility. The run bounds its own numerical error at 0.19 pm/V in an entry of d.", "The remaining notes are on the crystal's structure and ground state.", "The crystal's relaxation moved far from the starting structure."]}, "run_times": {"this_property": ["r²SCAN DFPT Raman tensors and χ⁽²⁾ with their ground state (6 atoms, 112 k-points, 945-point k-mesh for the density and further k-points of its own for the field's response): 3.1 min on 16 vCPUs (AMD EPYC)."]}}